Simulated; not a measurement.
{"formula": "RbMnCl2F", "space_group": "P4/mmm", "property": "relaxed structure and formation energy", "method": {"name": "r²SCAN+U (U = 1.7 eV on Mn)", "program": "dft", "known_error": "On oxides and halides with a U in our tests, it missed measured formation enthalpies by 0.03 eV per atom and volumes by 1% on average. Its competing phases and elements may have used any of our builds. Put on one zero, their energies agreed within 0.13 meV per atom in nine of ten, but about one magnetic run in fifty ended in another state."}, "notes": ["A learned potential took the relaxation's first steps, and DFT finished it. No distortion of lower symmetry was looked for, except any that an order of spins or orbitals brings, so the crystal may be unstable against one.", "The hull is built from a list of measured and predicted phases of these elements, in the same method. Most of those were relaxed by a learned potential and then loosely by DFT, which in a few left the potential's cell as it was.", "The energies of the metals with a U, and of O₂, F₂ and Cl₂, each have a shift that is fitted to measured formation enthalpies.", "In our tests on fluorides of Cr and Co, the method favoured the metal's higher valence by about 0.2 eV per metal atom, which bears on the energy above the hull.", "The formation energy is relative to bcc Rb, Mn's fitted energy, Cl₂'s fitted energy and F₂'s fitted energy.", "Our list of phases has no other structure of this formula, so none was compared.", "Its gap is called direct or indirect in the zone of the magnetic cell, which is twice as large as the crystal's primitive cell and folds its bands.", "In our tests on five chlorides and bromides, the gap in r²SCAN with a U was up to 1.5 eV too narrow. We have tested no fluoride, whose gap may be several eV too narrow.", "r²SCAN+U can choose the wrong magnetic order, or give one to a crystal that really has none."], "structure": {"cell": {"a": 5.211, "c": 4.121}, "sites": [["Rb", "1a", 0, 0, 0], ["Mn", "1d", 0.5, 0.5, 0.5], ["Cl", "2e", 0, 0.5, 0.5], ["F", "1c", 0.5, 0.5, 0]], "relaxed_in": "r²SCAN+U (U = 1.7 eV on Mn)", "before_relaxation": {"source": "a calculated one from the Alexandria database", "space_group": "P4/mmm", "cell": {"a": 5.264, "c": 4.192}, "sites": [["Rb", "1a", 0, 0, 0], ["Mn", "1d", 0.5, 0.5, 0.5], ["Cl", "2e", 0, 0.5, 0.5], ["F", "1c", 0.5, 0.5, 0]]}}, "values": {"formation_energy_eV_per_atom": -2.285, "energy_above_hull_meV_per_atom": 14, "band_gap_eV": 4.68, "gap_is_direct": false, "least_direct_gap_eV": 4.83, "density_g_per_cm3": 3.42, "volume_Å3_per_atom": 22.38, "magnetic_order": "antiferromagnetic", "kind_of_order_is_decided_in_this_method": true, "net_moment_μB_per_formula_unit": 0.0, "dimensions_of_bonding": 3, "is_polar": false, "nearest_neighbours_Å": {"Mn–F": 2.06, "Mn–Cl": 2.61, "Rb–Cl": 3.32}, "neighbours": {"Rb": "8 Cl at 3.32 Å [RbCl₈ cube]", "Mn": "2 F at 2.06 Å (180° apart) and 4 Cl at 2.61 Å [MnF₂Cl₄ octahedron]", "Cl": "2 Mn at 2.61 Å (180° apart) and 4 Rb at 3.32 Å", "F": "2 Mn at 2.06 Å (180° apart)"}, "shortest_distances_of_other_pairs_Å": {"Rb–F": 3.68}, "lowest_mixture_of_other_formulas": [{"formula": "Rb2MnCl4", "space_group": "I4/mmm", "share_of_atoms": 0.7, "formation_energy_eV_per_atom": -2.02, "structure_is_from": "the Materials Project"}, {"formula": "MnF2", "space_group": "P4_2/mnm", "share_of_atoms": 0.3, "formation_energy_eV_per_atom": -2.953, "structure_is_from": "the Materials Project"}], "energy_above_that_mixture_meV_per_atom": 14}, "notes_on_the_results": {"notes": ["Through its 4 Cl and 2 F, Mn shares corners with 6 Mn (Mn–F/Cl–Mn 180°). That count leaves out Rb.", "The relaxed crystal is itself among the listed phases, one from Alexandria.", "Occupations of the d shells' natural orbitals, out of 1 for each spin, with U = 1.7 eV on Mn: Mn, majority 1.00 × 3, 0.99, 0.98 and minority 0.09, 0.08, 0.03 × 2, 0.02."]}, "run_times": {"relaxation_and_ground_state": ["The learned potential PET-OMat, first guess at the structure, which DFT may not use (5 atoms): 10 s on 4 vCPUs (AMD EPYC).", "r²SCAN+U single point, 12 runs (spin-polarised): from 7 s (5 atoms, 72 k-points) to 25 s (10 atoms, 192 k-points) on 4 vCPUs (Intel Xeon), summing to 2.1 min.", "r²SCAN+U relaxation (5 atoms, 72 k-points, spin-polarised, 4 steps): 12 s on 4 vCPUs (Intel Xeon).", "r²SCAN+U single point with band energies (10 atoms, 192 k-points, bands at 37 k-points, spin-polarised): 14 s on 16 vCPUs (Intel Xeon).", "r²SCAN+U single point with band energies (10 atoms, 192 k-points, bands at 8 k-points, spin-polarised): 18 s on 4 vCPUs (Intel Xeon).", "Together these used 15 vCPU-minutes."]}}